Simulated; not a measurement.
{"formula": "TaPd6Cu", "space_group": "P4/mmm", "property": "Bader charges", "method": {"name": "r²SCAN, with Bader's analysis of the density", "program": "our DFT code", "known_error": "In our tests on over 100 crystals, our DFT code's and VASP's mean charges of an element differed by 0.01 e in the median, and by about 0.3 e at most, in perchlorates, where our DFT code's match a calculation with all the electrons."}, "notes": ["Sites are numbered by element in the order of the structure's list, and are given only where an element's atoms differ by 0.05 e or more.", "A Bader charge is not an oxidation state: in a salt it's usually smaller, and in an alloy it also counts how the atoms share the space.", "Our own script averages the atoms' charges, and gives any maximum of the density on a bond between two like atoms of a non-metal or metalloid to those atoms.", "Electrons between the atoms, as in an electride, count as an atom's unless the density has a maximum there.", "The values leave out spin–orbit coupling."], "caution": "The crystal's structure or ground state is in some doubt; see the notes after the results.", "structure": {"cell": {"a": 3.904, "c": 7.73}, "sites": [["Ta", "1a", 0, 0, 0], ["Pd", "1c", 0.5, 0.5, 0], ["Pd", "1d", 0.5, 0.5, 0.5], ["Pd", "4i", 0, 0.5, 0.2478], ["Cu", "1b", 0, 0, 0.5]], "relaxed_in": "r²SCAN", "starting_structure": "a calculated one from the Alexandria database"}, "values": {"mean_charges_e": {"Ta": 1.68, "Pd": -0.32, "Cu": 0.24}, "charges_of_unlike_sites_e": {"Pd1": -0.45, "Pd2": -0.17, "Pd3": -0.33}, "mean_basin_volumes_Å3": {"Ta": 12.5, "Pd": 15.6, "Cu": 11.9}}, "ground_state": {"method": "r²SCAN", "program": "our DFT code", "energy_above_hull_meV_per_atom": 5, "magnetic_order": "none"}, "notes_on_the_results": {"notes": ["The remaining notes are on the crystal's structure and ground state.", "The crystal lies 5 meV per atom above another structure of this formula, one built by analogy with a form of TiPd₆Cu, in space group P4/mmm too but with its atoms arranged differently."]}, "run_times": {"this_property": ["Our DFT code, r²SCAN single point with Bader charges (8 atoms, 810 k-points): 28 s on 4 vCPUs (AMD EPYC)."]}}